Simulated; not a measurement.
{"formula": "TlS", "space_group": "I4/mcm", "property": "relaxed structure and ground state", "method": {"name": "AM05", "program": "VASP 6.6.1", "in_general": "The crystal is relaxed with density functional theory in VASP, a plane-wave PAW code, using AM05, a GGA functional, with spin. DFT starts from a learned potential's guess (PET-MAD or PET-OMat) where that lies near the starting structure, and from the starting structure too where the guess goes far. A few collinear magnetic orders are tried wherever a moment survives, and the relaxation keeps the starting symmetry unless such an order lowers it. All this is at 0 K, for perfectly ordered crystals, without zero-point energy, spin–orbit coupling, a Hubbard U or long-range dispersion forces. VASP gives the energies, forces and stresses, and our own optimiser moves the atoms and the cell, with the stress corrected for the finite cutoff.", "caveats": ["Spin–orbit coupling, which is left out, may narrow or close this gap. In our tests on 202 insulators with thallium, pooled over methods from PBE and r²SCAN to hybrids and G₀W₀, it took 0.15 eV off the gap in the median, and up to 1.0."]}, "structure": {"cell": {"a": 7.823, "c": 6.845}, "sites": [["Tl", "4a", 0, 0, 0.25], ["Tl", "4b", 0, 0.5, 0.25], ["S", "8h", 0.1725, 0.6725, 0]], "relaxed_in": "AM05", "starting_structure": "a measured one from the Crystallography Open Database", "before_relaxation": {"space_group": "I4/mcm", "cell": {"a": 7.786, "c": 6.8}, "sites": [["Tl", "4a", 0, 0, 0.25], ["Tl", "4b", 0, 0.5, 0.25], ["S", "8h", 0.179, 0.679, 0]]}}, "values": {"volume_Å3_per_atom": 26.18, "density_g_per_cm3": 7.5, "band_gap_eV": 0.52, "least_direct_gap_eV": 0.86, "magnetic_order": "none"}, "measured": ["Measured at an unlisted temperature: a = 7.786 Å and c = 6.800 Å (Hahn and Klingler, Zeitschrift für anorganische und allgemeine Chemie 260, 110, 1949; COD 1538054). The relaxed volume is 1.6% larger. In the measured cell, the relaxed fractional coordinates put every atom within 0.08 Å of its measured place."], "notes_on_the_results": {"notes": ["Relaxed TlS: space group I4/mcm, 8 atoms in the primitive cell, 26.18 Å³ per atom, 7.50 g/cm³", "Neighbours: Tl1 has 8 S at 3.36 Å and 2 Tl at 3.42 Å [TlS₈ square antiprism]. Tl2 has 4 S at 2.56 Å [TlS₄ tetrahedron, angles 96 to 116°]. S has 6 Tl (2 at 2.56 and 4 at 3.36 Å, the nearest two 84° apart).", "Elemental S couldn't be calculated in AM05, so there is no formation energy.", "Magnetism: no moments survive from a start with parallel spins.", "Band gap (AM05): 0.52 eV, indirect, from the zone-boundary point k = (1, 0, 0) to a point near k = (0.5, 0.5, 0.26). The least direct gap is 0.86 eV, at the zone-boundary point k = (1, 0, 0). Spin–orbit coupling, which is left out, may narrow or close this gap. In our tests on 202 insulators with thallium, pooled over methods from PBE and r²SCAN to hybrids and G₀W₀, it took 0.15 eV off the gap in the median, and up to 1.0. Here k is in the reciprocal axes of the conventional cell."]}, "run_times": {"this_calculation": ["VASP, AM05 single point (8 atoms, 3×3×3 k-mesh, spin-polarised, light settings): 21 s on 16 vCPUs (Intel Xeon).", "The learned potential PET-OMat, finite-difference Hessian to precondition DFT's relaxation, 2 runs (8 atoms): 11 to 12 s each on 4 vCPUs.", "VASP, AM05 relaxation, 2 runs (8 atoms): 70 s (3×3×3 k-mesh, 4 steps) and 1.9 min (5×5×5 k-mesh, 3 steps) on 16 vCPUs (AMD EPYC).", "VASP, AM05 single point with band energies (8 atoms, 5×5×5 k-mesh, bands at 70 k-points): 66 s on 16 vCPUs (Intel Xeon).", "Together these used 74 vCPU-minutes."]}}